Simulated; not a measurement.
{"material": "amorphous SiO₂/largely crystalline HfO₂ with an oxide layer of 75% Tc and 25% Na", "family": "dipole layers between amorphous silica and largely crystalline hafnia", "design": {"dopant": "Na", "codopant": "Tc", "share": 75}, "added_cations_1e14_per_cm2": {"Na": 1.81, "Tc": 5.44}, "method": "Learned potentials made this structure. NEP89 quenched the two films, and PET-MAD relaxed them, and then, with every mass set to 25 u, melted the middle of the stack at 5000 K, held it at 3200 K for 4.5 ps, cooled it to 1400 K in 9 ps and then to 100 K, and relaxed it. r²SCAN at 500 eV (PAW, Γ point, dipole correction) then relaxed it for up to 12 steps, towards 0.12 eV/Å. Atoms tagged 0 stayed where the potentials put them, and those tagged 2 moved as one body. The undoped stacks' and crystalline oxides' values were calculated beforehand in the DFT code, with the same PAW files. A threshold shift is the vacuum step of a blank, which is the same stack with a layer of HfO₂, less this stack's. In trials with Tc alone, no chain of bonds joined the silica to the hafnia in 8 of 11 cells. The shift of such a cell is that of two separate faces with the oxide between them, and not of a bonded gate stack.", "check_against_measurements": "This method missed its check: for six elements, differences between mean shifts were 0.32 V off, where 0.25 was allowed and predicting no change gives 0.44. That supports a large change's direction, and not its size. The other quantities are unchecked. No measured shift was compared for Na. No measured shift was compared for Tc.", "limits": "There is no silicon channel, gate metal or fixed charge, and the layer was put at the interface by hand. The potentials have no explicit long-range electrostatics. PET-MAD's energies favour large dipoles more than r²SCAN's do, so it probably exaggerates differences between layers. The slab's free faces can set its gap. The melt's height is fixed by an assumed volume for each oxide, which the added thickness mostly repeats.", "note": "This is one small glass. Its step scatters from glass to glass by 0.6 to 1.2 V, depending on the layer, so only the mean of many is a prediction. A state's shares are as the DFT code divides it among the atoms, and another division would give other shares.", "zero_of_the_shifts": "The blank only adds HfO₂ to HfO₂, which should shift nothing, yet its vacuum step lies 0.26 ± 0.05 V from that of the stack with no layer, for an unknown cause. So the zero of these shifts is unsure by about that much, and those from the blank were mostly more negative than the measured ones.", "left_out_of_the_mean_because": "the gap was under 0.2 eV", "r2SCAN": {"vacuum_step_hafnia_less_silica_eV": -3.62, "slab_gap_eV": 0.033, "highest_filled_state_shares": {"O": 0.95, "Si": 0.05, "Hf": 0.0, "Tc": 0.0, "Na": 0.0}, "lowest_empty_state_shares": {"O": 0.49, "Si": 0.0, "Hf": 0.03, "Tc": 0.49, "Na": 0.0}, "threshold_shift_V": 1.234, "largest_force_left_eV_per_angstrom": 1.1, "dopants": {"Na": {"effective_coordination_number": 3.32, "oxygen_bond_angstrom": 2.342, "share_of_its_oxygens_on_Si": 0.5, "share_of_its_oxygens_on_Hf": 0.0}, "Tc": {"effective_coordination_number": 3.85, "oxygen_bond_angstrom": 1.71, "share_of_its_oxygens_on_Si": 0.08, "share_of_its_oxygens_on_Hf": 0.33}}, "Si_O_Si_bridges": 47, "oxygens_on_one_Si": 3, "O_O_bonds": 0}, "structure_from_the_learned_potentials": {"cell_angstrom": [10.5, 10.5, 31.0], "elements": "O Si Si Si O O O Si O O O Si Si O Si O Si Si Si O Si O O Si O O O Si Si O O O O O Si O O Si O O Si O O O O Si O O Si O O O O Si O Si O O O Si Si O O Si O O O O O O O O Hf O O Hf O O O O Hf O O Hf Hf O Hf O O O Hf O Hf O O O O O Hf O Hf O O O Hf O O Hf O O Hf Hf O O Hf O O O O Hf Hf O O O O Hf O Hf O O Hf O O O Hf O O O Hf O Hf O O Hf O O O O Tc O O O O O Tc Tc O O Tc O O Tc O Tc O O O O Na Na O O O O", "tags": "111000111110010001101110010110011100010110000011001010110000011100100001212122111212211222111112212121112212111121222211221111222212112222221121111111111111111111111111111111", "positions_angstrom": [[4.363, 2.766, 12.273], [4.616, 4.083, 11.305], [6.4, 7.29, 9.118], [1.159, 3.825, 5.826], [6.919, 7.622, 5.842], [6.469, 1.469, 6.063], [0.02, 4.121, 9.744], [10.309, 4.127, 11.375], [9.107, 0.492, 12.521], [6.565, 9.711, 12.535], [4.291, 10.24, 11.057], [8.874, 3.632, 6.151], [10.361, 4.846, 8.327], [3.366, 5.169, 15.234], [3.841, 4.795, 5.63], [1.033, 4.197, 7.413], [7.846, 0.888, 6.74], [7.043, 1.621, 9.422], [4.886, 10.154, 9.536], [4.77, 3.497, 5.231], [7.503, 4.528, 10.352], [9.664, 1.082, 9.737], [4.452, 8.115, 12.638], [8.081, 8.376, 6.725], [1.217, 0.791, 8.063], [6.2, 4.237, 11.27], [1.856, 8.238, 7.243], [4.906, 9.671, 12.426], [0.355, 0.046, 9.221], [8.982, 2.022, 6.445], [10.392, 9.069, 8.695], [6.684, 1.663, 13.34], [5.295, 6.798, 10.358], [9.276, 9.774, 19.698], [2.26, 1.358, 6.96], [3.602, 4.779, 7.229], [3.718, 9.927, 8.453], [7.459, 0.568, 12.376], [2.317, 4.683, 5.037], [7.326, 1.104, 10.907], [5.05, 1.837, 13.418], [7.567, 8.204, 8.285], [1.594, 2.268, 5.811], [10.159, 4.002, 5.2], [4.715, 6.122, 5.308], [6.066, 3.047, 6.114], [4.154, 5.435, 12.166], [5.479, 1.16, 9.253], [0.318, 7.854, 7.719], [0.245, 6.421, 8.492], [0.874, 0.013, 10.845], [8.157, 9.908, 6.184], [0.036, 2.505, 11.877], [4.162, 3.597, 8.171], [8.699, 4.434, 11.448], [5.113, 6.768, 11.926], [7.372, 3.883, 5.59], [3.384, 2.216, 7.772], [7.768, 0.681, 8.326], [3.17, 9.232, 7.077], [5.41, 7.195, 6.318], [4.037, 3.896, 9.786], [7.46, 5.964, 9.598], [10.145, 1.053, 11.3], [5.585, 6.609, 7.833], [2.811, 0.039, 6.184], [7.537, 3.166, 9.411], [9.612, 7.793, 6.598], [8.996, 4.578, 7.474], [4.389, 8.449, 6.386], [5.712, 3.369, 7.686], [5.863, 8.908, 9.552], [4.116, 10.452, 25.534], [1.352, 10.447, 20.509], [5.589, 10.454, 24.149], [3.002, 10.431, 21.782], [2.824, 8.71, 25.906], [8.109, 6.952, 23.955], [7.766, 0.696, 17.72], [6.963, 8.69, 22.267], [0.539, 1.855, 20.485], [8.112, 3.453, 23.956], [6.508, 8.818, 18.566], [4.116, 3.453, 25.537], [6.701, 5.206, 24.44], [4.234, 1.886, 21.809], [5.712, 5.306, 20.656], [5.584, 6.954, 24.147], [0.017, 1.702, 25.957], [0.017, 8.704, 25.959], [5.782, 1.551, 20.6], [9.465, 5.187, 22.117], [8.272, 3.444, 21.794], [9.491, 1.529, 21.746], [1.699, 5.242, 22.311], [2.863, 10.454, 23.948], [5.264, 8.702, 25.962], [4.218, 8.7, 22.111], [9.368, 3.453, 25.537], [6.974, 6.886, 20.4], [1.45, 5.207, 24.435], [1.746, 1.76, 22.277], [2.696, 1.654, 19.196], [9.622, 3.527, 20.271], [1.454, 1.705, 24.434], [0.332, 6.956, 24.144], [1.723, 6.876, 20.333], [6.704, 1.703, 24.442], [6.694, 3.445, 20.399], [4.734, 2.586, 14.867], [5.652, 8.656, 20.632], [8.392, 6.942, 21.834], [5.588, 3.454, 24.15], [1.736, 8.655, 22.214], [1.453, 8.706, 24.432], [0.338, 10.455, 24.143], [0.015, 5.204, 25.96], [5.262, 5.204, 25.963], [9.558, 8.718, 22.005], [3.012, 3.527, 21.9], [9.366, 6.954, 25.536], [8.114, 10.447, 23.956], [6.962, 5.175, 22.287], [0.561, 10.432, 16.002], [6.994, 1.678, 22.297], [8.378, 10.349, 21.881], [2.861, 3.456, 23.953], [9.371, 10.451, 25.536], [8.075, 5.206, 25.91], [8.077, 1.706, 25.911], [0.492, 8.535, 20.433], [2.821, 5.209, 25.906], [8.837, 8.803, 17.172], [4.499, 6.977, 20.262], [6.702, 8.704, 24.44], [2.857, 6.963, 23.95], [0.336, 3.456, 24.144], [2.825, 1.706, 25.905], [4.113, 6.955, 25.535], [5.265, 1.703, 25.962], [0.363, 5.239, 20.615], [4.424, 0.332, 13.502], [8.075, 8.703, 25.913], [3.09, 6.97, 21.823], [7.007, 10.471, 20.387], [5.219, 4.367, 17.18], [1.638, 3.565, 20.429], [6.61, 6.685, 12.648], [1.4, 9.094, 16.671], [9.698, 6.902, 20.235], [4.118, 3.983, 19.713], [10.435, 3.348, 16.057], [3.034, 9.494, 16.696], [4.475, 10.372, 20.317], [8.031, 9.664, 18.359], [10.031, 3.486, 17.699], [2.981, 3.096, 16.98], [8.573, 5.9, 14.686], [4.778, 4.298, 15.525], [5.241, 1.855, 18.429], [0.71, 5.014, 12.269], [3.751, 2.752, 18.447], [6.776, 7.899, 15.252], [7.711, 7.194, 14.036], [8.371, 3.696, 17.75], [0.914, 8.719, 18.337], [5.992, 5.067, 14.689], [8.867, 8.313, 13.546], [10.44, 1.668, 14.347], [1.525, 6.134, 13.847], [0.076, 1.944, 18.418], [1.199, 7.736, 15.661], [4.271, 5.155, 22.048], [0.35, 4.879, 18.365]]}, "structure_after_r2SCAN": {"cell_angstrom": [10.5, 10.5, 31.0], "elements": "O Si Si Si O O O Si O O O Si Si O Si O Si Si Si O Si O O Si O O O Si Si O O O O O Si O O Si O O Si O O O O Si O O Si O O O O Si O Si O O O Si Si O O Si O O O O O O O O Hf O O Hf O O O O Hf O O Hf Hf O Hf O O O Hf O Hf O O O O O Hf O Hf O O O Hf O O Hf O O Hf Hf O O Hf O O O O Hf Hf O O O O Hf O Hf O O Hf O O O Hf O O O Hf O Hf O O Hf O O O O Tc O O O O O Tc Tc O O Tc O O Tc O Tc O O O O Na Na O O O O", "tags": "111000111110010001101110010110011100010110000011001010110000011100100001212122111212211222111112212121112212111121222211221111222212112222221121111111111111111111111111111111", "positions_angstrom": [[4.371, 2.743, 12.324], [4.586, 4.032, 11.3], [6.396, 7.284, 9.106], [1.159, 3.825, 5.826], [6.919, 7.622, 5.842], [6.469, 1.469, 6.063], [-0.016, 4.119, 9.745], [10.259, 4.088, 11.37], [9.113, 0.394, 12.477], [6.574, 9.68, 12.451], [4.268, 10.189, 11.053], [8.874, 3.632, 6.151], [10.361, 4.846, 8.327], [3.303, 4.975, 15.114], [3.841, 4.795, 5.63], [1.033, 4.197, 7.413], [7.846, 0.888, 6.74], [7.046, 1.63, 9.414], [4.881, 10.149, 9.531], [4.77, 3.497, 5.231], [7.477, 4.522, 10.346], [9.666, 1.069, 9.701], [4.458, 8.078, 12.647], [8.081, 8.376, 6.725], [1.217, 0.791, 8.063], [6.16, 4.213, 11.248], [1.856, 8.238, 7.243], [4.918, 9.638, 12.41], [0.363, 0.039, 9.202], [8.982, 2.022, 6.445], [10.392, 9.069, 8.695], [6.711, 1.605, 13.354], [5.252, 6.817, 10.333], [8.258, 9.121, 19.264], [2.26, 1.358, 6.96], [3.602, 4.779, 7.229], [3.718, 9.927, 8.453], [7.474, 0.542, 12.344], [2.317, 4.683, 5.037], [7.352, 1.169, 10.917], [5.091, 1.798, 13.43], [7.567, 8.204, 8.285], [1.594, 2.268, 5.811], [10.159, 4.002, 5.2], [4.715, 6.122, 5.308], [6.066, 3.047, 6.114], [4.088, 5.407, 12.127], [5.483, 1.152, 9.293], [0.318, 7.854, 7.719], [0.245, 6.421, 8.492], [0.871, 0.01, 10.834], [8.157, 9.908, 6.184], [-0.026, 2.468, 11.861], [4.162, 3.597, 8.171], [8.658, 4.424, 11.456], [5.064, 6.728, 11.885], [7.372, 3.883, 5.59], [3.384, 2.216, 7.772], [7.768, 0.681, 8.326], [3.17, 9.232, 7.077], [5.41, 7.195, 6.318], [4.006, 3.854, 9.793], [7.434, 5.979, 9.631], [10.117, 1.025, 11.262], [5.585, 6.609, 7.833], [2.811, 0.039, 6.184], [7.53, 3.178, 9.393], [9.612, 7.793, 6.598], [8.996, 4.578, 7.474], [4.389, 8.449, 6.386], [5.712, 3.369, 7.686], [5.884, 8.913, 9.558], [2.953, 9.555, 24.911], [0.313, 9.606, 19.866], [4.426, 9.556, 23.526], [1.884, 9.557, 21.176], [1.661, 7.812, 25.284], [6.946, 6.054, 23.332], [6.771, -0.185, 17.026], [5.792, 7.821, 21.621], [-0.682, 0.918, 19.898], [6.949, 2.555, 23.333], [5.54, 7.942, 17.957], [2.953, 2.555, 24.914], [5.537, 4.308, 23.818], [3.052, 0.964, 21.209], [4.548, 4.409, 19.911], [4.42, 6.056, 23.524], [-1.146, 0.805, 25.334], [-1.146, 7.806, 25.337], [4.619, 0.662, 19.991], [8.3, 4.31, 21.506], [7.08, 2.575, 21.18], [8.327, 0.695, 21.251], [0.539, 4.324, 21.688], [1.7, 9.556, 23.326], [4.101, 7.804, 25.34], [3.067, 7.795, 21.466], [8.205, 2.555, 24.915], [5.814, 6.0, 19.762], [0.287, 4.31, 23.812], [0.565, 0.859, 21.674], [1.518, 0.849, 18.142], [8.4, 2.644, 19.657], [0.29, 0.807, 23.811], [-0.831, 6.059, 23.522], [0.56, 5.974, 19.747], [5.54, 0.805, 23.82], [5.52, 2.533, 19.812], [4.815, 2.546, 14.916], [4.496, 7.756, 19.972], [7.22, 6.056, 21.212], [4.425, 2.556, 23.527], [0.579, 7.78, 21.601], [0.29, 7.808, 23.81], [-0.826, 9.557, 23.521], [-1.148, 4.307, 25.337], [4.099, 4.307, 25.34], [8.396, 7.827, 21.434], [1.829, 2.625, 21.257], [8.203, 6.056, 24.914], [6.951, 9.549, 23.334], [5.791, 4.301, 21.637], [0.263, 9.816, 15.704], [5.812, 0.756, 21.682], [7.233, 9.473, 21.27], [1.698, 2.558, 23.33], [8.208, 9.553, 24.913], [6.912, 4.308, 25.288], [6.914, 0.808, 25.289], [-0.63, 7.671, 19.866], [1.658, 4.312, 25.283], [8.046, 7.946, 16.94], [3.329, 6.106, 19.599], [5.539, 7.806, 23.817], [1.694, 6.065, 23.328], [-0.827, 2.558, 23.522], [1.662, 0.809, 25.283], [2.95, 6.058, 24.912], [4.102, 0.805, 25.34], [-0.812, 4.344, 20.006], [4.446, 0.297, 13.504], [6.912, 7.805, 25.29], [1.958, 6.053, 21.193], [5.908, 9.618, 19.706], [4.478, 4.06, 17.469], [0.418, 2.603, 19.815], [6.513, 6.481, 12.649], [0.94, 8.421, 16.432], [8.553, 6.056, 19.641], [2.878, 2.981, 19.19], [9.319, 2.585, 15.525], [2.51, 8.766, 16.902], [3.355, 9.492, 19.708], [7.023, 8.882, 17.856], [8.804, 2.645, 17.131], [2.361, 2.597, 16.23], [8.367, 5.913, 14.718], [4.619, 4.148, 15.746], [4.231, 1.024, 17.842], [0.667, 4.949, 12.28], [2.743, 1.921, 17.736], [6.725, 8.115, 14.856], [7.691, 7.174, 13.858], [7.143, 2.898, 17.108], [0.018, 7.882, 17.831], [5.929, 5.065, 15.388], [8.951, 8.083, 13.226], [10.576, 1.271, 14.206], [2.016, 6.176, 13.292], [-1.175, 1.095, 17.822], [1.011, 7.186, 15.284], [3.112, 4.259, 21.356], [-0.841, 4.011, 17.814]]}, "run_times": ["melt and quench of 2 cells with the learned potential PET-MAD, 64 runs (174 atoms): 2,402 to 5,936 s each on 4 vCPUs (AMD EPYC, Intel Xeon).", "r²SCAN relaxation, 128 runs (174 atoms): 200 to 1,229 s each on 16 vCPUs (AMD EPYC, Intel Xeon).", "HSE06 single point, 3 runs (174 atoms): 1,116 to 1,695 s each on 16 vCPUs (Intel Xeon)."]}